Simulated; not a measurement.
{"formula": "NaTlOsF6", "space_group": "P312", "property": "relaxed structure and formation energy", "method": {"name": "r²SCAN", "program": "our DFT code", "known_error": "On oxides and halides in our tests, it missed measured formation enthalpies by 0.07 eV per atom and volumes by 1% on average. Its competing phases and elements may have used any of our builds. Put on one zero, their energies agreed within 0.13 meV per atom in nine of ten, but about one magnetic run in fifty ended in another state."}, "notes": ["A learned potential took the relaxation's first steps, and DFT finished it. No distortion of lower symmetry was looked for, except any that an order of spins or orbitals brings, so the crystal may be unstable against one.", "The values with spin–orbit coupling rest on a further run, with no atom moved and the spins started along c. All the others leave it out. In our tests on six compounds, our DFT code and VASP differed by 0.01 eV per atom on average in the coupling's effect on the formation energy.", "The hull is built from a list of measured and predicted phases of these elements, in the same method. Most of those were relaxed by a learned potential and then loosely by DFT, which in a few left the potential's cell as it was.", "In our tests the cohesive energies of 22 transition metals missed by 0.4 eV per atom on average, and a compound carries its elements' errors in proportion.", "Without spin–orbit coupling, which lowers free atoms of Tl, Pb, Bi and Po, the cohesive energy is too high.", "The formation energy is relative to bcc Na, hcp Tl, hcp Os and F₂ molecules.", "Our list of phases has no other structure of this formula, so none was compared.", "The magnetic orders were compared without spin–orbit coupling, which is strong on Os, and can change which is lowest.", "r²SCAN can choose the wrong magnetic order, or give one to a crystal that really has none."], "caution": "Some of these results are doubtful; see the notes after them.", "values": {"formation_energy_eV_per_atom": -2.19, "energy_above_hull_meV_per_atom": 47, "cohesive_energy_eV_per_atom": 4.03, "band_gap_eV": 0.7, "gap_is_direct": false, "least_direct_gap_eV": 0.73, "density_g_per_cm3": 5.36, "volume_Å3_per_atom": 18.29, "magnetic_order": "ferromagnetic", "kind_of_order_is_decided_in_this_method": false, "net_moment_μB_per_formula_unit": 2.0, "formation_energy_with_spin_orbit_eV_per_atom": -2.178, "band_gap_with_spin_orbit_eV": 0.64, "dimensions_of_bonding": 3, "is_polar": false, "nearest_neighbours_Å": {"Os–F": 1.95, "Na–F": 2.3, "Tl–F": 2.78}, "neighbours": {"Na": "6 F at 2.30 Å [NaF₆ octahedron, angles 70 to 100°]", "Tl": "6 F at 2.78 Å [TlF₆ octahedron, angles 83 to 103°]", "Os": "6 F at 1.95 Å [OsF₆ octahedron, angles 85 to 92°]", "F": "1 Os at 1.95 Å, 1 Na at 2.30 Å and 1 Tl at 2.78 Å"}, "shortest_distances_of_other_pairs_Å": {"Na–Os": 3.32}, "lowest_mixture_of_other_formulas": [{"formula": "TlOsF6", "space_group": "R-3", "share_of_atoms": 0.711, "formation_energy_eV_per_atom": -2.106, "structure_is_from": "our own calculations"}, {"formula": "NaF", "space_group": "Fm-3m", "share_of_atoms": 0.222, "formation_energy_eV_per_atom": -2.951, "structure_is_from": "the Materials Project"}, {"formula": "TlF", "space_group": "Pbcm", "share_of_atoms": 0.044, "formation_energy_eV_per_atom": -1.882, "structure_is_from": "the Materials Project"}, {"formula": "Os", "share_of_atoms": 0.022}], "energy_above_that_mixture_meV_per_atom": 47}, "structure": {"cell": {"a": 5.754, "c": 5.74}, "sites": [["Na", "1a", 0, 0, 0], ["Tl", "1d", "1/3", "2/3", 0.5], ["Os", "1e", "2/3", "1/3", 0], ["F", "6l", 0.3775, 0.0566, 0.8118]], "relaxed_in": "r²SCAN", "before_relaxation": {"source": "a calculated one from the Alexandria database", "space_group": "P312", "cell": {"a": 5.866, "c": 5.724}, "sites": [["Na", "1a", 0, 0, 0], ["Tl", "1d", "1/3", "2/3", 0.5], ["Os", "1e", "2/3", "1/3", 0], ["F", "6l", 0.3812, 0.0602, 0.8063]]}}, "notes_on_the_results": {"notes": ["Another state ties with parallel spins, which are shown by convention.", "The lowest orders that were compared lie within 1 meV per magnetic atom of each other, so in this method the crystal would order only below about 10 K, if at all, unless other pairs of spins couple more strongly.", "Through its 6 F, Na shares edges with 3 Os, and corners with 6 Tl. Through its 6 F, Tl shares corners with 6 Na and 6 Os. Through its 6 F, Os shares edges with 3 Na, and corners with 6 Tl.", "The magnetic order is undecided, since the lowest states are too close to rank with confidence.", "The gap depends on the order: in r²SCAN and on the same k-points, another state, with opposed spins and no net moment, has a gap that is 0.07 eV wider.", "A distortion to a lower symmetry strains the crystal by up to 1.2% and shifts atoms by up to 0.08 Å, which is averaged out in the structure that is given. Before that averaging, Os has 6 F (2 at 1.92, 2 at 1.97 and 2 at 1.98 Å).", "The band gap is indirect, from M to a point near k = (0.24, 0.24, 0.39). Both edges of the gap belong to the minority spin. The least direct gap within one spin lies at a point near k = (0.24, 0.24, 0.43). Here k is in the reciprocal axes of the conventional cell.", "Without a U, the gap in r²SCAN of a compound with moments on an open d shell can be several times too narrow."]}, "run_times": {"relaxation_and_ground_state": ["The learned potential PET-MAD, first guess at the structure, which DFT may not use (9 atoms): 13 s on 4 vCPUs (AMD EPYC).", "Our DFT code, r²SCAN single point, 8 runs (spin-polarised): from 20 s (9 atoms, 4×4×4 k-mesh) to 39 s (9 atoms, 192 k-points, light settings) on 4 vCPUs (Intel Xeon), summing to 3.9 min.", "Our DFT code, r²SCAN relaxation, 2 runs (9 atoms, spin-polarised): 65 s (9×9×9 k-mesh, 2 steps) and 76 s (7×7×7 k-mesh, 9 steps) on 16 vCPUs (Intel Xeon).", "Our DFT code, r²SCAN single point, 8 runs (light settings): from 10 s (9 atoms, 5×5×5 k-mesh) to 38 s (9 atoms, 96 k-points, spin-polarised) on 4 vCPUs (Intel Xeon), summing to 3.8 min.", "Our DFT code, r²SCAN single point, 8 runs (spin-polarised): from 10 s (18 atoms, 48 k-points, light settings) to 46 s (36 atoms, 48 k-points, light settings) on 16 vCPUs, summing to 2.9 min.", "Our DFT code, r²SCAN relaxation, 5 runs (spin-polarised): from 35 s (18 atoms, 192 k-points, 2 steps) to 90 s (9 atoms, 5×5×5 k-mesh, 13 steps) on 16 vCPUs (Intel Xeon), summing to 5.6 min.", "Our DFT code, r²SCAN single point with band energies, 2 runs (9 atoms, 240 k-points, spin-polarised): 29 s (bands at 214 k-points) and 45 s (bands at 25 k-points) on 16 vCPUs (Intel Xeon).", "Our DFT code, r²SCAN single point with band energies (9 atoms, 72 k-points, bands at 18 k-points, spin-polarised): 39 s on 4 vCPUs (Intel Xeon).", "Our DFT code, r²SCAN+SOC single point with band energies (9 atoms, 72 k-points, bands at 18 k-points): 44 s on 16 vCPUs (Intel Xeon).", "Together these used 4.0 vCPU-hours."]}}